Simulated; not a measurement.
{"property": "binding of a point defect to a dislocation", "host": "GaSb", "host_structure": "zinc-blende", "dislocation": "90° Shockley partial", "burgers_vector": "1/6⟨112⟩, 2.50 Å long", "line": "⟨110⟩", "glide_plane": "{111}", "core": "Ga core", "form": "glide set, with the double-period reconstruction", "defect": "Sn in place of Ga", "series": ["Substitutes for Ga, and its vacancy, at the 90° Shockley partial (Ga core; double period) in GaSb, by defect", "Sn in place of Ga at the dislocations of GaSb, by dislocation"], "definition": "The defect's energy in the perfect crystal less that at its best place found at the core, each over the same cell without it, so that a positive value means attraction. The defect is defined by the atoms added and removed, and may take any shape. The main value has the Fermi level at the middle of each method's own gap, and on each side the charge that HSE06 makes stable there, among those found. The cores' own bands keep their filling.", "cell": "A periodic cell of 576 atoms, 17.3 Å long along the line, has two straight dislocations of opposite sign, joined by a ribbon of intrinsic stacking fault. Each lies 21 Å from the nearest other, and the cell was strained to cancel its mean stress, except along the line. The two cores are chemically unlike, and can carry opposite charges, which shifts each one's electrostatic potential. One dislocation takes the defect.", "method": "Plane-wave PAW DFT in our DFT code, at 0 K, with no vibrations or spin–orbit coupling. Every run has a cutoff of 330 eV (the middle of its fade, and below the program's default for many elements), with our DFT code's larger frozen core for Sb, and Gaussian smearing of 0.01 eV. r²SCAN relaxed the structures, at its own lattice. The values in HSE06 and a dielectric-dependent r²SCAN hybrid (6.4% exact exchange, which is 1/ε∞ in r²SCAN) are single points on those. Each supercell's energy follows our DFT code's search for lower electronic states, magnetic ones included. The reference is a perfect supercell of 576 atoms with the same length along the line. Forces are under 0.02 eV/Å, at the k-point (¼, ¼, ¼). Charged cells have Kumagai and Oba's correction, with r²SCAN's static permittivity (a mean of 16.8), and the two cells are aligned by the potential at the atoms farthest from the cores. A charge counts only where our own test finds its carriers bound to the defect, and not spread through the cell or along a core. A carrier that only a hybrid's own relaxation would trap is missed.", "search": "At the core the learned potential PET-MAD made 64 relaxations, from unlike sites and from random leaps. At each charge of the main search another learned potential relaxed 44 starts. DFT relaxed 15 structures: the lowest of those and some sites picked for their strain or bonding, and at other charges its own lowest and some with a bond opened. The perfect crystal was searched likewise, with 6 in DFT.", "known_errors": "This kind of calculation missed its small check against measurements. In Si, r²SCAN binds neutral O 44% and neutral B 90% more strongly than measured, and neutral Au 53% more weakly, though measurements average over sites. A weaker check of sites, mostly against images of nitride alloys, passed with 9 of 10: in eight cases in GaN, AlN and diamond (four from one experiment) r²SCAN puts the solute on the observed side of the core, as its size alone would, and in GaN it picks the dislocation that gathers more Al, but not the one that gathers more Mg. Binding energies in other hosts, and the charge levels, are unchecked. In 15 repeats, a cell with 1.8 times the atoms changed r²SCAN's binding by 0.025 eV (3%) on average, and by up to 0.08 eV (20%) for a charged dopant in GaAs. In 5, a longer line changed it by 0.016 eV (1%) on average. In 29 random cases, two searches from different seeds, one twice as wide and neither with exchanges of atoms, gave main values within 0.05 eV in 25. For a vacancy and an interstitial in SiC they differed by 0.6 and 0.7 eV (19 and 66%). In 6 cases the energy at some charge differed by over 0.1 eV, so the other charges and the levels are less sure. On 67 bindings in 14 semiconductors, r²SCAN in VASP differed by 0.024 eV (2%) on average, and at most by 0.18 eV (43%), for Cu in InP. That leaves out five in which VASP ended in another spin state, and those in which it gave no value. In 58 tests of r²SCAN, PBEsol and RPBE on small cells, these settings gave forces within 0.5% of those at 600 eV with the default cores.", "doubts": ["A charged defect's binding here includes the electrostatic potential of a charged line, which depends on the distance to the other core, and in a real crystal on its screening.", "Some of these results are doubtful; see the notes after them."], "charge": {"at_the_core": 1, "in_the_perfect_crystal": 1}, "binding_energy_eV": {"r²SCAN": 0.62, "HSE06": 0.65, "dielectric-dependent r²SCAN hybrid": 0.65}, "agreement": "All find attraction. They span 0.03 eV, or 5% of their mean size.", "by_charge": {"+1": {"r²SCAN at the core": "1 Ga + 3 Sb at 2.69–2.88 Å, 0.0 μB", "r²SCAN in the perfect crystal": "4 Sb at 2.81 Å, 0.0 μB", "binding_eV": {"r²SCAN": 0.62, "HSE06": 0.65}}, "0": {"r²SCAN at the core": "probably leaves carriers on the other dislocation", "r²SCAN in the perfect crystal": "leaves electrons in a band"}, "−1": {"r²SCAN at the core": "probably leaves carriers on the other dislocation", "r²SCAN in the perfect crystal": "3 Sb + 3 Ga at 2.83–3.28 Å, 0.0 μB, and metastable, as freeing carriers to a band gains 1.23 eV"}}, "charge_levels": {"about": "Transitions between the charges that count, in eV above the perfect crystal's valence edge, so with no shallow, hydrogen-like ones. HSE06 has only the charges that r²SCAN makes stable, or nearly so, in or near its gap, at the core or in the crystal. The core's are given only within the window in which the clean core stays neutral, as judged by the clean array's bands and by opening a bond to trap two carriers.", "r²SCAN": {"crystal's_gap": 0.42, "in_the_perfect_crystal": "none found", "window": [0.07, 0.37], "at_the_core": "none found", "binding_eV_with_the_Fermi_level_at_the_window's_ends": [0.62, 0.62]}, "HSE06": {"crystal's_gap": 0.78, "in_the_perfect_crystal": "none found", "window": [0.1, 0.68], "at_the_core": "none found", "binding_eV_with_the_Fermi_level_at_the_window's_ends": [0.65, 0.65]}}, "by_place": {"about": "r²SCAN's binding at each unlike place that it relaxed, with the charge +1 there and in the perfect crystal.", "columns": ["x from the core's middle (Å)", "y", "the clean site's volume (% over the crystal's)", "nearest atoms", "binding (eV)"], "rows": [[0.8, 0.3, -3.6, "1 Ga + 3 Sb at 2.69–2.88 Å", 0.62], [-3.0, 0.3, -1.6, "1 Ga + 3 Sb at 2.73–2.88 Å", 0.61], [-0.8, 0.3, -4.4, "1 Ga + 3 Sb at 2.69–2.87 Å", 0.59], [3.0, 0.3, -0.6, "1 Ga + 3 Sb at 2.73–2.88 Å", 0.59], [-0.2, -3.3, 6.4, "4 Sb at 2.84–2.89 Å", 0.3], [2.4, 3.8, -5.5, "4 Sb at 2.78–2.80 Å", 0.24], [10.1, -10.5, 0.1, "4 Sb at 2.81–2.82 Å", 0.0, "between the dislocations"]]}, "structures_in_r²SCAN": {"about": "Of the main states. Atoms are given in Å from the guest, with z along the line, and at the core y normal to {111}. The crystal's nearest neighbours are 2.66 Å apart. A Löwdin charge depends on its basis, and suits only a comparison of the two places.", "clean_core": {"period_ang": 8.67, "in_8.67_ang_of_line": {"rings_of_3_4_5_or_7_atoms": {"5": 4, "7": 8}, "atoms_without_their_four_usual_neighbours": {"Ga bonded to 1 Ga and 3 Sb": 4}}, "shortest_and_longest_bonds_ang": {"Ga–Sb": [2.61, 2.79], "Ga–Ga": [2.49, 2.5]}, "least_and_greatest_bond_angle_deg": [91, 135]}, "at_the_core": {"ang_from_the_core's_middle": 0.8, "side": "level with its middle", "clean_site's_Voronoi_volume_percent_over_the_crystal's": -3.6, "clean_site's_neighbours": {"Ga": 1, "Sb": 3}, "electron's_potential_energy_at_the_clean_site_over_the_far_atoms'_eV": 0.54, "nearest_atoms": "1 Ga + 3 Sb at 2.69–2.88 Å", "ang_off_its_site": 0.02, "host_atoms_that_moved_over_0.3_bonds": 0, "Lowdin_charge_e": 0.17, "moment_added_to_the_cell_muB": 0.0, "charge_correction_eV": 0.04, "atoms": ["Sn 0.00 0.00 0.00", "Ga 2.47 0.05 -1.06", "Sb -1.69 -1.14 -1.92", "Sb -0.82 2.63 0.69", "Sb 0.04 -1.09 2.66", "Ga 1.64 3.52 0.79", "Ga 2.54 -0.21 3.05", "Sb 3.78 -1.10 0.91", "Sb 2.86 2.62 -1.36", "Ga -0.96 -3.72 -1.48", "Ga -2.01 3.46 -1.50", "Ga -4.12 -0.21 -1.28", "Sb -0.85 2.49 -3.66", "Sb 0.56 -4.52 0.65", "Ga -1.63 0.02 4.37", "Ga -1.61 0.02 -4.39", "Ga -0.61 -3.70 2.88", "Sb 2.77 2.46 2.93"]}, "in_the_perfect_crystal": {"nearest_atoms": "4 Sb at 2.81 Å", "ang_off_its_site": 0.0, "host_atoms_that_moved_over_0.3_bonds": 0, "Lowdin_charge_e": 0.16, "moment_added_to_the_cell_muB": 0.0, "charge_correction_eV": 0.04, "atoms": ["Sn 0.00 0.00 0.00", "Sb 1.33 -0.94 -2.30", "Sb 1.33 -0.94 2.30", "Sb 0.00 2.81 0.00", "Sb -2.65 -0.94 0.00", "Ga -0.02 0.02 -4.39", "Ga -0.02 0.02 4.39", "Ga -3.79 0.02 -2.21", "Ga 2.56 3.57 0.00", "Ga -1.28 3.57 -2.21", "Ga -2.51 -3.60 0.00", "Ga 1.26 -3.60 -2.17", "Ga -1.28 3.57 2.22", "Ga -3.79 0.02 2.22", "Ga 3.82 0.02 -2.18", "Ga 3.82 0.01 2.18", "Ga 1.26 -3.60 2.18"]}}, "notes_on_the_results": {"doubts": ["Our DFT code warned of gap_may_close in HSE06 and the dielectric-dependent r²SCAN hybrid."]}, "run_times": ["r²SCAN relaxation of the host alone in the dipole's cell, with a search for lower electronic states, in our DFT code (576 atoms): 64 s on one H100.", "a search of a defect's sites and shapes, with the learned potential PET-MAD, 2 runs (576 atoms): 155 to 257 s each on 16 vCPUs (AMD EPYC 9755).", "r²SCAN relaxation of the defect in the dipole's cell, with a search for lower electronic states, in our DFT code, 15 runs (576 atoms): 59 to 1,150 s each on one H100.", "relaxations with a learned potential, and not DFT, 6 runs (576 atoms): 4 to 10 s each on one shared H100.", "HSE06 single point of the defect in the dipole's cell, with a search for lower electronic states, in our DFT code (576 atoms): 130 s on one H100.", "HSE06 single point of the host alone in the dipole's cell, with a search for lower electronic states, in our DFT code (576 atoms): 132 s on one H100.", "r²SCAN relaxation of carriers that the clean core traps, in the dipole's cell, with a search for lower electronic states, in our DFT code, 2 runs (576 atoms): 65 to 146 s each on one H100.", "HSE06 single point of carriers that the clean core traps, in the dipole's cell, with a search for lower electronic states, in our DFT code (576 atoms): 147 s on one H100.", "dielectric-dependent r²SCAN hybrid single point of the defect in the dipole's cell, with a search for lower electronic states, in our DFT code (576 atoms): 169 s on one H100.", "dielectric-dependent r²SCAN hybrid single point of the host alone in the dipole's cell, with a search for lower electronic states, in our DFT code (576 atoms): 180 s on one H100.", "r²SCAN relaxation of the host alone in the perfect supercell, with a search for lower electronic states, in our DFT code (576 atoms): 57 s on one H100.", "r²SCAN relaxation of the defect in the perfect supercell, with a search for lower electronic states, in our DFT code, 6 runs (576 atoms): 60 to 162 s each on one H100.", "HSE06 single point of the defect in the perfect supercell, with a search for lower electronic states, in our DFT code (576 atoms): 142 s on one H100.", "HSE06 single point of the host alone in the perfect supercell, with a search for lower electronic states, in our DFT code (576 atoms): 136 s on one H100.", "dielectric-dependent r²SCAN hybrid single point of the defect in the perfect supercell, with a search for lower electronic states, in our DFT code (576 atoms): 169 s on one H100.", "dielectric-dependent r²SCAN hybrid single point of the host alone in the perfect supercell, with a search for lower electronic states, in our DFT code (576 atoms): 161 s on one H100."]}